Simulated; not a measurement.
{"formula": "ZnTe", "space_group": "F-43m", "property": "point defect", "of": {"defect": "As on Te's site"}, "method": {"name": "r²SCAN+rVV10 supercell at one k-point, searched from several starting structures in PBEsol, corrected for its size, and set against HSE06's band edges, with the energies of the states that are stable or nearly so from a larger supercell of 128 atoms", "program": "VASP 6.6.1, with our DFT code for the band edges and the permittivity, and pydefect 0.10.1 for the correction", "known_error": "Twenty-four acceptors' levels were 0.26 eV from measured ones on average, and mostly too deep; formation energies were 0.5 eV off for Schottky and Frenkel pairs, nearly all in halides, and a like calculation of neutral oxygen vacancies was 0.8 eV off; those tests had no larger supercell, with which 21 acceptors' error fell from 0.22 to 0.16 eV."}, "notes": ["Charges from +1 to −1 were calculated, in a supercell of 54 atoms whose images lie 12.9 Å apart. There, at one mean-value k-point, away from Γ, VASP relaxed ten defect structures with PBEsol, and then, with r²SCAN+rVV10, the best at each charge that the defect held. A relaxation stops, often at its first step in the second functional, once it is predicted to gain under 4 meV more in the first or 8 meV in the second, and that gain is counted. One that runs out of steps may have up to 50 meV left. The size correction (after Kumagai and Oba) uses a static permittivity of 10.3.", "Only the nearest neighbours are listed, so longer bonds may be left out.", "The remaining notes are on the crystal's structure and ground state.", "The gap in r²SCAN+rVV10 is typically 20 to 30% too narrow, by our tests.", "With spin–orbit coupling a gap in r²SCAN+rVV10 is usually too narrow, so it needn't be nearer the real one than the gap without."], "structure": {"cell": {"a": 6.082}, "sites": [["Zn", "4a", 0, 0, 0], ["Te", "4c", 0.25, 0.25, 0.25]], "relaxed_in": "r²SCAN+rVV10", "starting_structure": "a measured one from the Crystallography Open Database"}, "values": {"host_band_gap_eV": 2.32, "stable_charges": [0, -1], "transition_levels": [{"charges": "0/-1", "above_valence_band_eV": 0.07, "below_conduction_band_eV": 2.24, "kind": "shallow acceptor"}], "formation_energy_with_fermi_level_at_valence_band_top_eV": {"+1": 1.45, "0": 0.93, "-1": 1.0}, "formation_energy_with_fermi_level_in_mid_gap_eV": -0.16, "growth_for_these_energies": {"favours_the_defect": "most", "chemical_potentials_from_elements_at_0_K_eV": {"As": -0.2, "Te": -0.87}, "in_equilibrium_with": ["solid Zn₃As₂ from the Materials Project", "solid ZnAs₂ from the Materials Project"]}}, "measured": ["Measured on ZnTe (F-43m): defect level above the valence band 79 meV, or 0.079 eV (for As, acceptor).", "Measured on ZnTe (F-43m): defect level above the valence band 73 meV (for As, acceptor, anion site).", "Measured on ZnTe (F-43m): defect level above the valence band 79 meV (for As, acceptor)."], "ground_state": {"method": "r²SCAN+rVV10", "program": "our DFT code", "energy_above_hull_meV_per_atom": 0, "magnetic_order": "none"}, "notes_on_the_results": {"notes": ["Aligned by the mean electrostatic potential, HSE06's valence-band top lies 0.26 eV below r²SCAN+rVV10's, and its conduction-band bottom 0.22 eV above r²SCAN+rVV10's, whose gap is 1.84 eV with the supercell's settings. These values leave out spin–orbit coupling, which narrows the ground state's gap by 0.28 eV. Unless it is said below, a deep level stays put while those edges move, so its depth changes by that edge's shift.", "With r²SCAN+rVV10, VASP also relaxed the states that are stable or nearly so in a larger supercell, of 128 atoms whose images lie 17.2 Å apart, and corrected them likewise. That changed their energies by −0.01 eV at −1. The results include those changes, while the structures and any other state's energy are the first cell's. Counting from the valence-band top, the first cell alone gave (0/−1) shallow, about 0.075 eV from the valence-band top by a hydrogen-like model.", "The level (0/−1) is shallow: no deeper state of its hole was found by a search that began in PBEsol, and a hydrogen-like model with a calculated band mass of 0.59 free-electron masses binds it by roughly 0.075 eV. No positive state was found to be stable in the gap (though the crossing (+1/−1) lies only 0.22 eV inside the valence band).", "At a charge of −1, it has 4 Zn at 2.40 Å, where Te had 4 Zn at 2.63 Å.", "At a charge of +1 it or the atoms near it can rearrange, but the best such structure that was found misses being stable by 0.52 eV where it comes nearest: it has 3 Zn at 2.45 to 2.48 Å and 1 Te at 2.75 Å, where Te had 4 Zn at 2.63 Å (of which 1 Zn is now 3.42 Å away), and lies 0.7 Å off the site, and one Te atom has moved 0.9 Å towards the defect's site.", "With the Fermi level less than 1.32 eV below the conduction-band bottom its energy is below zero, so it would form until it had pushed the Fermi level back.", "The functionals r²SCAN+rVV10 and HSE06 agree that this defect can turn negative (an acceptor level), and that it is stable at a charge of 0 and −1. A level counts here however deep it is, and needn't dope the crystal. The defect has no settled list of charges in DD-RSH-CAM. No level has a value in two of them. These results aren't independent: each hybrid starts from r²SCAN+rVV10's structures and spins and tries no other charge, and r²SCAN+rVV10 takes HSE06's band edges."]}, "run_times": {"this_property": ["Our DFT code, r²SCAN single point, 2 runs (2 atoms): 4 s (6×6×6 k-mesh) and 5 s (9×9×9 k-mesh) on 4 vCPUs (AMD EPYC).", "Our DFT code, r²SCAN single point with band energies, 3 runs (2 atoms): from 3 s (6×6×6 k-mesh, bands at 9 k-points) to 4 s (6×6×6 k-mesh, bands at 45 k-points) on 4 vCPUs (AMD EPYC), summing to 10 s.", "Our DFT code, HSE06 single point with band energies (2 atoms, 6×6×6 k-mesh, bands at 3 k-points): 14 s on 16 vCPUs (AMD EPYC).", "Our DFT code, r²SCAN DFPT Γ-point phonons, permittivity and Born charges with their ground state (2 atoms, 7×7×7 k-mesh, further k-points of its own for the field's response): 13 s on 4 vCPUs (AMD EPYC).", "pydefect, finite-size charge corrections, 10 runs: 2 to 3 s each on 4 vCPUs (AMD EPYC), summing to 22 s.", "Its runs, timed or not, include those on the perfect crystal, and any on an element, but not those behind its hull of competing phases."]}}